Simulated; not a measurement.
{"formula": "LiAgFeBr5", "space_group": "C2/c", "property": "magnetic ground state among collinear orders", "method": {"name": "r²SCAN+U+rVV10 (U = 2.5 eV on Fe)", "program": "dft", "known_error": "On oxides and halides with a U in our tests, it told rightly whether a magnet has a net moment or is an antiferromagnet in 158 of 184, missed measured ordered moments by 0.3 μB on average, and gave an order to 10 of 11 that really have none. Its competing phases and elements may have used any of our builds. Put on one zero, their energies agreed within 0.13 meV per atom in nine of ten, but about one magnetic run in fifty ended in another state."}, "notes": ["The moments are spins alone, and a site's is that within a sphere whose radius is about 0.4 of its atom's shortest bond.", "A label such as Br2 counts that element's sites, in the structure's order.", "In our tests on five chlorides and bromides, the gap in r²SCAN with a U was up to 1.5 eV too narrow."], "caution": "Some of these results are doubtful; see the notes after them.", "structure": {"cell": {"a": 9.827, "b": 10.573, "c": 9.385, "beta": 113.32}, "sites": [["Li", "4a", 0, 0, 0], ["Ag", "4e", 0, 0.3467, 0.25], ["Fe", "4e", 0, 0.6624, 0.25], ["Br", "4e", 0, 0.1027, 0.25], ["Br", "8f", 0.138, 0.2126, 0.6508], ["Br", "8f", 0.1665, 0.4663, 0.9506]], "relaxed_in": "r²SCAN+U+rVV10 (U = 2.5 eV on Fe)", "starting_structure": "a calculated one from the Alexandria database"}, "values": {"magnetic_order": "antiferromagnetic", "kind_of_order_is_decided_in_this_method": true, "net_moment_μB_per_formula_unit": 0.0, "site_moments_μB": {"Fe": [3.86, -3.86], "Br2": [0.13, -0.13], "Br3": [0.12, -0.12]}, "list_of_orders": [{"order": "the ground state's order (spins opposed in all of the Fe–Fe pairs at 5.59 Å and none at 5.82 Å)", "energy_meV_per_magnetic_atom": -7.6}, {"order": "spins opposed in half of the Fe–Fe pairs at 5.59 Å and half at 5.82 Å", "energy_meV_per_magnetic_atom": -6.6}, {"order": "spins opposed in none of the Fe–Fe pairs at 5.59 Å and all at 5.82 Å", "energy_meV_per_magnetic_atom": -6.0}, {"order": "spins opposed in half of the Fe–Fe pairs at 5.59 Å and none at 5.82 Å", "energy_meV_per_magnetic_atom": -4.8}, {"order": "parallel spins", "energy_meV_per_magnetic_atom": 0}]}, "ground_state": {"method": "r²SCAN+U+rVV10", "program": "dft", "energy_above_hull_meV_per_atom": 76}, "notes_on_the_results": {"notes": ["By their coarse meshes of k-points, the list's energies can be several meV off.", "Spins are opposed in all of the Fe–Fe pairs at 5.60 Å and in none at 5.81 Å. The spins form alternating (100) layers, 4.5 Å apart.", "This is the lowest state found from 16 collinear starts. The list's distances and energies, per Fe, are from rougher runs with fewer k-points, on the structure relaxed from parallel spins. With the two compared states relaxed and with the full k-points, this state lies 7.7 meV per Fe below parallel spins. The list leaves out further states, from −3.9 up."]}}